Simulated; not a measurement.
{"formula": "Ba(PF6)2", "space_group": "P1", "property": "electric field gradients and quadrupole couplings", "method": {"name": "r²SCAN+rVV10", "program": "dft", "known_error": "In our tests on 74 crystals, 83 quadrupole couplings of various elements lay typically 10% from the measured ones, and within 25% four times in five, though small ones can be far off."}, "notes": ["The gradients are for atoms at rest. Vzz is the tensor's principal value of largest size. A coupling is the size of eQVzz/h, for the isotope's tabulated quadrupole moment Q (Stone, IAEA, INDC(NDS)-0833, 2021). A site's number counts its element's sites in the structure's order.", "The remaining notes are on the crystal's structure and ground state.", "The gap of a halide in r²SCAN+rVV10 is typically 25 to 35% too narrow, by our tests."], "caution": "Some of these results are doubtful; see the notes after them.", "values": {"sites": {"Ba": {"Vzz_1e21_V_per_m2": -3.4, "asymmetry": 0.5, "Vzz_axis": "at 33° to its shortest bond (to F)", "isotope": "137Ba", "quadrupole_coupling_size_MHz": 19.4, "highest_NQR_line_MHz": 10.1}, "P1": {"Vzz_1e21_V_per_m2": 0.66, "asymmetry": 0.92}, "P2": {"Vzz_1e21_V_per_m2": 0.68, "asymmetry": 0.72}, "F1": {"Vzz_1e21_V_per_m2": 16.7, "asymmetry": 0.26}, "F2": {"Vzz_1e21_V_per_m2": 19.0, "asymmetry": 0.15}, "F3": {"Vzz_1e21_V_per_m2": 19.4, "asymmetry": 0.05}, "F4": {"Vzz_1e21_V_per_m2": 18.9, "asymmetry": 0.15}, "F5": {"Vzz_1e21_V_per_m2": 16.6, "asymmetry": 0.26}, "F6": {"Vzz_1e21_V_per_m2": 19.5, "asymmetry": 0.05}, "F7": {"Vzz_1e21_V_per_m2": 18.0, "asymmetry": 0.19}, "F8": {"Vzz_1e21_V_per_m2": 19.6, "asymmetry": 0.01}, "F9": {"Vzz_1e21_V_per_m2": 17.9, "asymmetry": 0.2}, "F10": {"Vzz_1e21_V_per_m2": 18.7, "asymmetry": 0.11}, "F11": {"Vzz_1e21_V_per_m2": 19.5, "asymmetry": 0.02}, "F12": {"Vzz_1e21_V_per_m2": 18.7, "asymmetry": 0.11}}}, "structure": {"cell": {"a": 4.882, "b": 5.206, "c": 9.242, "alpha": 76, "beta": 74.51, "gamma": 62.12}, "sites": [["Ba", "1a", 0, 0, 0], ["P", "1a", 0.4974, 0.545, 0.2657], ["P", "1a", 0.8795, 0.6899, 0.7357], ["F", "1a", 0.0377, 0.5253, 0.8971], ["F", "1a", 0.0714, 0.8837, 0.7053], ["F", "1a", 0.1601, 0.4382, 0.6507], ["F", "1a", 0.1211, 0.73, 0.2947], ["F", "1a", 0.4594, 0.4692, 0.1036], ["F", "1a", 0.4799, 0.2525, 0.3504], ["F", "1a", 0.5154, 0.848, 0.1559], ["F", "1a", 0.539, 0.6333, 0.4045], ["F", "1a", 0.5938, 0.9377, 0.8456], ["F", "1a", 0.6796, 0.4954, 0.7939], ["F", "1a", 0.7134, 0.8556, 0.5973], ["F", "1a", 0.8758, 0.3745, 0.2088]], "relaxed_in": "r²SCAN+rVV10", "starting_structure": "a guess, made by putting other elements into another crystal's structure, and relaxing or resizing it with learned potentials"}, "ground_state": {"method": "r²SCAN+rVV10", "program": "dft", "energy_above_hull_meV_per_atom": 0, "magnetic_order": "none"}, "notes_on_the_results": {"notes": ["Where the asymmetry is near 1, Vzz's sign and axis say little.", "The remaining notes are on the crystal's structure and ground state.", "Learned potentials relaxed some other structures of this formula and put them higher, and DFT didn't calculate them, so one may still be lower."]}, "run_times": {"this_property": ["r²SCAN+rVV10 single point with electric field gradients (15 atoms, 192 k-points): 20 s on 16 vCPUs (AMD EPYC)."]}}